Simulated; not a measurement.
{"formula": "CsTa3O6(SeO3)2", "space_group": "P-3m1", "property": "relaxed structure and ground state", "method": {"name": "BEEF-vdW", "program": "VASP 6.6.1", "in_general": "The crystal is relaxed with density functional theory in VASP, a plane-wave PAW code, using BEEF-vdW, a nonlocal van der Waals functional that was trained on molecules, solids and surfaces, with spin. DFT starts from a learned potential's guess (PET-MAD or PET-OMat) where that lies near the starting structure, and from the starting structure too where the guess goes far. A few collinear magnetic orders are tried wherever a moment survives, and the relaxation keeps the starting symmetry unless such an order lowers it. All this is at 0 K, for perfectly ordered crystals, without zero-point energy, spin–orbit coupling or a Hubbard U. VASP gives the energies, forces and stresses, and our own optimiser moves the atoms and the cell, with the stress corrected for the finite cutoff."}, "values": {"volume_Å3_per_atom": 16.61, "density_g_per_cm3": 5.7, "formation_energy_eV_per_atom": -2.148, "band_gap_eV": 2.68, "least_direct_gap_eV": 2.68, "magnetic_order": "none"}, "structure": {"cell": {"a": 5.611, "c": 10.964}, "sites": [["Cs", "1a", 0, 0, 0], ["Ta", "1b", 0, 0, 0.5], ["Ta", "2d", "1/3", "2/3", 0.3059], ["Se", "2d", "1/3", "2/3", 0.7466], ["O", "6i", 0.1661, 0.8339, 0.3944], ["O", "6i", 0.4935, 0.5065, 0.8184]], "relaxed_in": "BEEF-vdW", "starting_structure": "a measured one from the Crystallography Open Database", "before_relaxation": {"space_group": "P-3m1", "cell": {"a": 5.515, "c": 10.571}, "sites": [["Cs", "1a", 0, 0, 0], ["Ta", "1b", 0, 0, 0.5], ["Ta", "2d", "1/3", "2/3", 0.3004], ["Se", "2d", "1/3", "2/3", 0.7527], ["O", "6i", 0.166, 0.834, 0.3913], ["O", "6i", 0.4934, 0.5066, 0.8253]]}}, "measured": ["Measured at an unlisted temperature: a = 5.515 Å and c = 10.571 Å (Cao et al., Inorganic Chemistry, 2015; COD 4343180). The relaxed volume is 7.4% larger. In the measured cell, the relaxed fractional coordinates put every atom within 0.08 Å of its measured place."], "notes_on_the_results": {"notes": ["Relaxed CsTa₃O₆(SeO₃)₂: space group P-3m1, 18 atoms in the primitive cell, 16.61 Å³ per atom, 5.70 g/cm³", "Neighbours: Cs has 12 O at 3.44 Å. Ta1 has 6 O at 1.99 Å [TaO₆ octahedron]. Ta2 has 6 O (3 at 1.89 and 3 at 2.16 Å) [TaO₆ octahedron, uneven bonds, angles 85 to 96°]. Se has 3 O at 1.74 Å [SeO₃ trigonal pyramid]. O1 has 2 Ta at 1.89 and 1.99 Å (175° apart). O2 has 1 Se at 1.74 Å, 1 Ta at 2.16 Å (Se–O–Ta 114°) and 2 Cs at 3.44 Å. The shortest Ta–Ta distance is 3.88 Å.", "Formation energy: −2.148 eV per atom, from bcc Cs (space group Im-3m), bcc Ta (space group Im-3m), trigonal Se (space group P3_121) and O₂ molecules.", "Magnetism: no moments survive from a start with parallel spins.", "Band gap (BEEF-vdW): 2.68 eV, direct, at Γ."]}, "run_times": {"this_calculation": ["VASP, BEEF-vdW single point, 2 runs (18 atoms): 64 s (81 k-points) and 86 s (36 k-points, spin-polarised, light settings) on 32 vCPUs (Intel Xeon).", "The learned potential PET-OMat, finite-difference Hessian to precondition DFT's relaxation (18 atoms): 8 s on 4 vCPUs (Intel Xeon).", "VASP, BEEF-vdW relaxation (18 atoms, 36 k-points, 4 steps): 3.6 min on 32 vCPUs (Intel Xeon).", "VASP, BEEF-vdW single point with band energies (18 atoms, 36 k-points, bands at 54 k-points): 87 s on 32 vCPUs (Intel Xeon).", "Together these used 4.0 vCPU-hours."]}}